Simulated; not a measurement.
{"formula": "Pb2V2O5(SeO3)2", "space_group": "P-1", "property": "formation and cohesive energy", "units": {"formation energy": "eV per atom", "cohesive energy": "eV per atom"}, "notes": ["The measured volume is a single paper's, mostly at room temperature, and other papers' can differ from it by 1 or 2%.", "These energies are for 0 K, without zero-point motion, and without spin–orbit coupling unless their method names it.", "The starting structure is a measured one from the Crystallography Open Database, with 34 atoms in the primitive cell.", "The ground states with a U are in PBE+U (U = 2.4 eV on V).", "A method without structure_from relaxed the crystal itself. Its time sums all of its runs on this crystal, with any search of magnetic orders. A method with structure_from starts from that ground state, whose runs its time leaves out, and so does one with relaxed_again_from, which then relaxes the crystal by its own method. Runs on elements and free atoms, which many crystals share, are mostly left out too. Machines differ, so like runs' times can differ severalfold. K-points are counted before symmetry."], "calculated": {"the local density approximation": [{"method": "LDA", "program": "our DFT code", "notes": ["Its PAW files were made for PBE, and in tests two programs' LDA formation energies typically differed by 0.01 eV per atom, and by 0.02 in oxides."], "values": {"formation energy": -1.828}, "volume_above_measured_percent": -6.3, "vCPU_hours": 0.49, "longest_run": "Our DFT code, LDA relaxation (34 atoms, 24 k-points, 9 steps): 36 s on 16 vCPUs (AMD EPYC)"}], "GGAs": [{"method": "BLYP", "program": "our DFT code", "values": {"formation energy": -1.618}, "volume_above_measured_percent": 13.0, "vCPU_hours": 0.75, "longest_run": "Our DFT code, BLYP single point with band energies (34 atoms, 18 k-points, bands at 82 k-points): 53 s on 16 vCPUs (Intel Xeon)"}, {"method": "PBE", "program": "VASP 6.6.1", "values": {"formation energy": -1.558}, "volume_above_measured_percent": 6.0}, {"method": "PBE", "program": "our DFT code", "values": {"formation energy": -1.56}, "volume_above_measured_percent": 6.0, "vCPU_hours": 0.66, "longest_run": "Our DFT code, PBE single point with band energies (34 atoms, 24 k-points, bands at 90 k-points): 37 s on 16 vCPUs (AMD EPYC)"}, {"method": "PBEsol", "program": "our DFT code", "values": {"formation energy": -1.613}, "volume_above_measured_percent": -1.4, "vCPU_hours": 0.46, "longest_run": "Our DFT code, PBEsol single point with band energies (34 atoms, 24 k-points, bands at 45 k-points): 17 s on 16 vCPUs (AMD EPYC)"}, {"method": "PBEsol", "program": "VASP 6.6.1", "values": {"formation energy": -1.615}, "volume_above_measured_percent": -1.2}, {"method": "revPBE", "program": "our DFT code", "values": {"formation energy": -1.434}, "volume_above_measured_percent": 14.1, "vCPU_hours": 0.66, "longest_run": "Our DFT code, revPBE relaxation (34 atoms, 80 k-points, 2 steps): 31 s on 16 vCPUs (AMD EPYC)"}, {"method": "RPBE", "program": "our DFT code", "caution": "Some of these results are doubtful; see the notes after them.", "values": {"formation energy": -1.488}, "volume_above_measured_percent": 51.4, "vCPU_hours": 1.1, "longest_run": "Our DFT code, RPBE relaxation (34 atoms, 24 k-points, 21 steps): 85 s on 16 vCPUs (AMD EPYC)", "notes_on_the_results": {"notes": ["Its relaxation moved far from the starting structure, so its bonding may differ from the real crystal's."]}}], "GGAs with dispersion forces": [{"method": "BEEF-vdW", "program": "VASP 6.6.1", "values": {"formation energy": -1.569}, "volume_above_measured_percent": 8.4}, {"method": "optB86b-vdW", "program": "VASP 6.6.1", "values": {"formation energy": -1.688}, "volume_above_measured_percent": -0.1}, {"method": "optB88-vdW", "program": "VASP 6.6.1", "values": {"formation energy": -1.744}, "volume_above_measured_percent": 1.2}, {"method": "PBE+D3", "program": "our DFT code", "values": {"formation energy": -1.579}, "volume_above_measured_percent": 1.2, "vCPU_hours": 0.78, "longest_run": "Our DFT code, PBE+D3 single point with band energies (34 atoms, 24 k-points, bands at 92 k-points): 54 s on 16 vCPUs (Intel Xeon)"}, {"method": "rev-vdW-DF2", "program": "VASP 6.6.1", "values": {"formation energy": -1.676}, "volume_above_measured_percent": 0.5}, {"method": "revPBE+D3", "program": "our DFT code", "caution": "Some of these results are doubtful; see the notes after them.", "values": {"formation energy": -1.482}, "volume_above_measured_percent": 4.0, "vCPU_hours": 0.57, "longest_run": "Our DFT code, revPBE+D3 single point with band energies (34 atoms, 24 k-points, bands at 108 k-points): 32 s on 16 vCPUs (AMD EPYC)", "notes_on_the_results": {"notes": ["D3's coefficients change steeply with this crystal's size, which may have given it a false cell, energy, modulus or magnetic order."]}}, {"method": "rVV10", "program": "VASP 6.6.1", "values": {"formation energy": -1.706}, "volume_above_measured_percent": 2.6}, {"method": "vdW-DF-cx", "program": "VASP 6.6.1", "values": {"formation energy": -1.634}, "volume_above_measured_percent": -1.2}, {"method": "vdW-DF2", "program": "VASP 6.6.1", "values": {"formation energy": -1.778}, "volume_above_measured_percent": 9.5}, {"method": "vdW-DF3-opt2", "program": "VASP 6.6.1", "values": {"formation energy": -1.707}, "volume_above_measured_percent": -0.3}], "meta-GGAs": [{"method": "LAK", "program": "VASP 6.6.1", "values": {"formation energy": -1.767}, "volume_above_measured_percent": 4.0, "notes_on_the_results": {"notes": ["Its formation energy is from fcc Pb (space group Fm-3m), bcc V (space group Im-3m, antiferromagnetic in LAK, unlike the real metal), trigonal Se (space group P3_121) and O₂ molecules."]}}, {"method": "MS2", "program": "VASP 6.6.1", "values": {"formation energy": -1.59}, "volume_above_measured_percent": -0.2}, {"method": "revTPSS", "program": "VASP 6.6.1", "notes": ["In our tests this functional took one or more elements, which it isn't run on, to energies that seem too low by over 0.1 eV per atom. A compound could do the same."], "values": {"formation energy": -1.534}, "volume_above_measured_percent": 0.6}, {"method": "r²SCAN", "program": "our DFT code", "values": {"formation energy": -1.696, "cohesive energy": 4.71}, "volume_above_measured_percent": 0.6, "vCPU_hours": 0.84, "longest_run": "Our DFT code, r²SCAN single point (34 atoms, 96 k-points): 67 s on 16 vCPUs (Intel Xeon)"}, {"method": "r²SCAN", "program": "VASP 6.6.1", "values": {"formation energy": -1.705, "cohesive energy": 4.7}, "volume_above_measured_percent": 0.6}, {"method": "r²SCAN+D3", "program": "our DFT code", "values": {"formation energy": -1.708}, "volume_above_measured_percent": -1.3, "vCPU_hours": 1.0, "longest_run": "Our DFT code, r²SCAN+D3 single point with band energies (34 atoms, 24 k-points, bands at 92 k-points): 65 s on 16 vCPUs (Intel Xeon)"}, {"method": "r²SCAN+D4", "program": "our DFT code", "values": {"formation energy": -1.739}, "volume_above_measured_percent": -0.4, "vCPU_hours": 0.85, "longest_run": "Our DFT code, r²SCAN+D4 relaxation (34 atoms, 24 k-points, 10 steps): 68 s on 16 vCPUs (Intel Xeon)"}, {"method": "r²SCAN+rVV10", "program": "our DFT code", "values": {"formation energy": -1.74, "cohesive energy": 4.85}, "volume_above_measured_percent": -1.9, "vCPU_hours": 1.0, "longest_run": "Our DFT code, r²SCAN+rVV10 single point (34 atoms, 96 k-points): 61 s on 16 vCPUs (Intel Xeon)"}, {"method": "SCAN", "program": "VASP 6.6.1", "values": {"formation energy": -1.703}, "volume_above_measured_percent": -0.3, "notes_on_the_results": {"notes": ["Its formation energy is from fcc Pb (space group Fm-3m), bcc V (space group Im-3m, ferromagnetic in SCAN, unlike the real metal), trigonal Se (space group P3_121) and O₂ molecules."]}}, {"method": "r²SCAN+rVV10, corrected for spin–orbit coupling", "program": "our DFT code", "structure_from": "r²SCAN+rVV10", "spin_orbit_shift_from": {"formation energy": "r²SCAN+rVV10+SOC in our DFT code"}, "values": {"formation energy": -1.698}, "vCPU_hours": 0.28, "longest_run": "Our DFT code, r²SCAN+rVV10+SOC single point with band energies (34 atoms, 18 k-points, bands at 16 k-points): 62 s on 16 vCPUs (AMD EPYC)"}, {"method": "r²SCAN, corrected for spin–orbit coupling", "program": "our DFT code", "structure_from": "r²SCAN", "spin_orbit_shift_from": {"formation energy": "r²SCAN+SOC in our DFT code"}, "values": {"formation energy": -1.654}, "vCPU_hours": 0.14, "longest_run": "Our DFT code, r²SCAN+SOC single point with band energies (34 atoms, 18 k-points, bands at 18 k-points): 31 s on 16 vCPUs (AMD EPYC)"}], "functionals with a Hubbard U": [{"method": "PBE+U", "program": "our DFT code", "is_fitted_to_such_measurements": true, "notes": ["The reference energies of O₂, F₂, Cl₂ and each metal with a U, and most values of U, were fitted to measured formation enthalpies, which may have included this crystal's."], "values": {"formation energy": -1.759}, "volume_above_measured_percent": 6.0, "vCPU_hours": 1.5, "longest_run": "Our DFT code, PBE+U single point with band energies (34 atoms, 80 k-points, bands at 90 k-points): 1.7 min on 16 vCPUs (Intel Xeon)"}], "hybrid functionals": [{"method": "B3LYP", "program": "our DFT code", "values": {}, "volume_above_measured_percent": 8.1, "vCPU_hours": 2.8, "longest_run": "Our DFT code, B3LYP relaxation (34 atoms, 12 k-points, 12 steps): 3.2 min on 16 vCPUs (AMD EPYC)"}, {"method": "HSE06", "program": "our DFT code", "values": {"formation energy": -1.56}, "volume_above_measured_percent": 2.8, "vCPU_hours": 2.4, "longest_run": "Our DFT code, HSE06 relaxation (34 atoms, 12 k-points, 10 steps): 2.0 min on 16 vCPUs (AMD EPYC)", "notes_on_the_results": {"notes": ["Its formation energy is from fcc Pb (space group Fm-3m), bcc V (space group Im-3m, ferromagnetic in the lowest state that our search found in HSE06, unlike the real metal; the moments lower it by about 35 meV per atom), trigonal Se (space group P3_121) and O₂ molecules."]}}, {"method": "HSE06+D3", "program": "our DFT code", "values": {"formation energy": -1.554}, "volume_above_measured_percent": -2.4, "vCPU_hours": 2.1, "longest_run": "Our DFT code, HSE06+D3 relaxation (34 atoms, 12 k-points, 9 steps): 2.1 min on 16 vCPUs (AMD EPYC)", "notes_on_the_results": {"notes": ["Its formation energy is from fcc Pb (space group Fm-3m), bcc V (space group Im-3m, ferromagnetic in the lowest state that our search found in HSE06+D3, unlike the real metal; the moments lower it by about 35 meV per atom), trigonal Se (space group P3_121) and O₂ molecules."]}}, {"method": "HSEsol", "program": "our DFT code", "values": {"formation energy": -1.617}, "volume_above_measured_percent": -2.4, "vCPU_hours": 8.2, "longest_run": "Our DFT code, HSEsol relaxation (34 atoms, 12 k-points, 12 steps): 20 min on 16 vCPUs (AMD EPYC)", "notes_on_the_results": {"notes": ["Its formation energy is from fcc Pb (space group Fm-3m), bcc V (space group Im-3m, ferromagnetic in the lowest state that our search found in HSEsol, unlike the real metal), trigonal Se (space group P3_121) and O₂ molecules."]}}, {"method": "PBE0", "program": "our DFT code", "values": {}, "volume_above_measured_percent": 2.5, "vCPU_hours": 2.3, "longest_run": "Our DFT code, PBE0 relaxation (34 atoms, 12 k-points, 10 steps): 3.8 min on 16 vCPUs (AMD EPYC)"}, {"method": "r²SCAN0", "program": "our DFT code", "values": {}, "volume_above_measured_percent": -0.5, "vCPU_hours": 2.2, "longest_run": "Our DFT code, r²SCAN0 relaxation (34 atoms, 12 k-points, 8 steps): 1.9 min on 16 vCPUs (AMD EPYC)"}, {"method": "r²SCANh", "program": "our DFT code", "values": {}, "volume_above_measured_percent": 0.1, "vCPU_hours": 2.4, "longest_run": "Our DFT code, r²SCANh relaxation (34 atoms, 12 k-points, 8 steps): 2.2 min on 16 vCPUs (AMD EPYC)"}, {"method": "HSE06, corrected for spin–orbit coupling", "program": "our DFT code", "structure_from": "HSE06", "spin_orbit_shift_from": {"formation energy": "r²SCAN+SOC in our DFT code"}, "values": {"formation energy": -1.518}, "vCPU_hours": 1.4, "longest_run": "Our DFT code, HSE06+SOC single point with band energies (34 atoms, 8 k-points, bands at 3 k-points): 2.5 min on 32 vCPUs (AMD EPYC)", "notes_on_the_results": {"notes": ["Its formation energy is from fcc Pb (space group Fm-3m), bcc V (space group Im-3m, ferromagnetic in the lowest state that our search found in HSE06, unlike the real metal; the moments lower it by about 35 meV per atom), trigonal Se (space group P3_121) and O₂ molecules."]}}]}, "without_a_value": [{"methods": ["AM05 in VASP"], "why": "It ran, and gave no value of this that we count. Its report says: Elemental O couldn't be calculated in AM05, so there is no formation energy."}, {"methods": ["r²SCAN in ABINIT"]}, {"methods": ["r²SCAN-L in VASP"], "why": "Our set-up doesn't run it."}, {"methods": ["OFR2 in VASP"], "why": "Our set-up doesn't run it."}]}